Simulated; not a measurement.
{"material": "Ag(001) on ZrSi₂(111) (C49 structure)", "family": "metal films on silicides and a germanide", "design": {"metal": "Ag(001)", "substrate": "ZrSi2(111)"}, "interface": "Ag(001) on ZrSi₂(111) (C49 structure)", "metal_structure": "fcc", "model": "A clean film on a clean face, at 0 K. It is strained to a common cell with at least six of its atoms to a layer, and never to a smaller one or a multiple of that, even where the two lattices match, so it usually meets the face at many different sites. The work of adhesion is the work to part them, or twice the metal's surface energy if that is less. The contact angle follows from it by the Young–Dupré equation.", "method": "r²SCAN+rVV10 with PAW at 450 eV, in the DFT code. The learned potential PET-MAD searched for the face's reconstruction and the film's placing, and DFT relaxed the lowest that it found, with the ceramic's lower half held and the film's outer layers rigid. There is no dipole correction. Each material's crystal and surface energy, and an insulator's band edges, were calculated once beforehand, and aren't among this design's timed runs.", "check_against_measurements": {"summary": "No measurement of wetting was found for these crystals, so the values are unchecked. On insulating oxides and halides, the same method's changes were 0.73 J/m² off, against 0.84 for predicting none.", "properties": {}}, "known_limit": "The work to part is the strained film's, while the metal's surface energy is the unstrained one. The contact angle, the cap on the work of adhesion and any interface energy therefore mix the two, and may be biased where the strain changes the film's area by over 5%, as it does in this cell. The size of that bias wasn't calculated.", "work_of_adhesion_J_per_m2": 1.86, "work_to_part_J_per_m2": 1.86, "work_to_part_before_sides_relax_J_per_m2": 2.32, "work_to_part_by_PET_MAD_J_per_m2": 1.55, "given_back_as_sides_relax_J_per_m2": {"film": 0.22, "ceramic": 0.24}, "contact_angle_degrees": 64, "metal_surface_energy_J_per_m2": 1.29, "ceramic_surface_energy_mean_of_both_faces_J_per_m2": 1.85, "first_layer_above_highest_ceramic_atom_angstrom": 1.74, "first_layer_to_nearest_ceramic_atom": {"Ag–Si": {"least_angstrom": 2.46, "mean_angstrom": 2.61, "film_atoms": 10, "film_atoms_near_the_least": 9, "near_means_within_angstrom": 0.35}, "Ag–Zr": {"least_angstrom": 3.06, "mean_angstrom": 3.37, "film_atoms": 10, "film_atoms_near_the_least": 6, "near_means_within_angstrom": 0.35}}, "in_the_top_angstrom_of_a_cell_of_the_bare_face": "3 Si and 1 Zr", "area_angstrom2": 78.1, "film_principal_strains": [0.0051, -0.0644], "angle_as_laid_between_film_shortest_in_plane_bond_and_face_shortest_repeat_degrees": 32.7, "k_mesh": [4, 3, 1], "crystals": ["ZrSi₂ is indexed in Cmcm, with a = 3.685 Å, b = 14.809 Å, c = 3.661 Å, as DFT relaxed it. It started from the Crystallography Open Database's entry 1532424, which PET-MAD relaxed first."], "structure_relaxed_by_PET_MAD": {"cell_angstrom": [[-7.63, 0.0, 0.0], [-1.779, -10.234, 0.0], [0.0, 0.0, 28.795]], "elements": ["Si", "Si", "Zr", "Zr", "Zr", "Zr", "Si", "Si", "Si", "Si", "Si", "Si", "Si", "Si", "Zr", "Zr", "Zr", "Zr", "Si", "Si", "Si", "Si", "Si", "Si", "Si", "Si", "Zr", "Zr", "Zr", "Zr", "Si", "Si", "Si", "Si", "Si", "Si", "Si", "Si", "Zr", "Zr", "Zr", "Zr", "Si", "Si", "Si", "Si", "Si", "Si", "Ag", "Ag", "Ag", "Ag", "Ag", "Ag", "Ag", "Ag", "Ag", "Ag", "Ag", "Ag", "Ag", "Ag", "Ag", "Ag", "Ag", "Ag", "Ag", "Ag", "Ag", "Ag", "Ag", "Ag", "Ag", "Ag", "Ag", "Ag", "Ag", "Ag", "Ag", "Ag", "Ag", "Ag", "Ag", "Ag", "Ag", "Ag", "Ag", "Ag"], "positions_angstrom": [[-0.177, -0.57, 5.5], [-1.067, -5.688, 5.5], [-1.464, -3.029, 5.911], [-2.354, -8.146, 5.911], [-6.168, -4.892, 6.624], [-7.058, -10.009, 6.624], [-6.456, -2.22, 6.432], [-7.346, -7.338, 6.432], [-3.143, -1.404, 7.407], [-4.032, -6.521, 7.407], [-3.615, -3.969, 7.355], [-4.505, -9.086, 7.355], [-7.852, -3.225, 8.207], [-8.742, -8.342, 8.207], [-0.603, -0.539, 8.326], [-1.493, -5.656, 8.326], [-5.244, -2.339, 9.08], [-6.134, -7.456, 9.08], [-6.392, -4.783, 9.236], [-7.282, -9.9, 9.236], [-3.144, -4.02, 9.956], [-4.033, -9.137, 9.956], [-2.707, -1.46, 9.958], [-3.597, -6.577, 9.958], [-7.065, -0.7, 10.778], [-7.952, -5.823, 10.751], [-0.623, -3.137, 10.92], [-1.507, -8.256, 10.932], [-5.235, -4.974, 11.66], [-6.123, -10.086, 11.677], [-5.569, -2.286, 11.766], [-6.496, -7.413, 11.792], [-2.273, -1.511, 12.503], [-3.161, -6.626, 12.498], [-2.736, -4.074, 12.498], [-3.607, -9.206, 12.524], [-7.032, -3.314, 13.442], [-7.959, -8.396, 13.57], [-7.344, -0.632, 13.478], [-8.229, -5.727, 13.41], [-4.404, -2.495, 14.157], [-5.224, -7.591, 14.139], [-5.709, -4.948, 14.496], [-6.563, -10.023, 14.546], [-1.837, -1.654, 14.893], [-2.531, -6.837, 14.863], [-3.185, -9.241, 15.01], [-2.357, -4.111, 14.914], [-15.094, -3.08, 16.104], [-10.705, -2.542, 16.993], [-9.021, -5.326, 16.848], [-12.657, -4.434, 16.843], [-11.303, -6.992, 17.02], [-8.734, -8.591, 16.647], [-14.227, -6.74, 16.759], [-12.866, -9.334, 16.682], [-8.612, -0.594, 17.025], [-13.226, -0.991, 16.736], [-6.979, -0.566, 19.178], [-10.929, -0.694, 19.086], [-8.832, -2.661, 19.049], [-12.838, -2.716, 19.054], [-10.788, -4.709, 19.047], [-8.917, -6.889, 19.099], [-14.717, -4.769, 18.936], [-12.756, -6.712, 19.23], [-10.854, -8.872, 19.074], [-14.532, -8.804, 18.926], [-14.675, -2.678, 21.258], [-10.86, -2.678, 21.258], [-8.927, -4.725, 21.258], [-12.742, -4.725, 21.258], [-10.808, -6.772, 21.258], [-8.875, -8.819, 21.258], [-14.624, -6.772, 21.258], [-12.69, -8.819, 21.258], [-8.978, -0.632, 21.258], [-12.793, -0.632, 21.258], [-7.07, -0.632, 23.295], [-10.886, -0.632, 23.295], [-8.952, -2.678, 23.295], [-12.767, -2.678, 23.295], [-10.834, -4.725, 23.295], [-8.901, -6.772, 23.295], [-14.649, -4.725, 23.295], [-12.716, -6.772, 23.295], [-10.783, -8.819, 23.295], [-14.598, -8.819, 23.295]]}, "structure_relaxed_by_DFT": {"cell_angstrom": [[-7.63, 0.0, 0.0], [-1.779, -10.234, 0.0], [0.0, 0.0, 28.795]], "elements": ["Si", "Si", "Zr", "Zr", "Zr", "Zr", "Si", "Si", "Si", "Si", "Si", "Si", "Si", "Si", "Zr", "Zr", "Zr", "Zr", "Si", "Si", "Si", "Si", "Si", "Si", "Si", "Si", "Zr", "Zr", "Zr", "Zr", "Si", "Si", "Si", "Si", "Si", "Si", "Si", "Si", "Zr", "Zr", "Zr", "Zr", "Si", "Si", "Si", "Si", "Si", "Si", "Ag", "Ag", "Ag", "Ag", "Ag", "Ag", "Ag", "Ag", "Ag", "Ag", "Ag", "Ag", "Ag", "Ag", "Ag", "Ag", "Ag", "Ag", "Ag", "Ag", "Ag", "Ag", "Ag", "Ag", "Ag", "Ag", "Ag", "Ag", "Ag", "Ag", "Ag", "Ag", "Ag", "Ag", "Ag", "Ag", "Ag", "Ag", "Ag", "Ag"], "positions_angstrom": [[-0.177, -0.57, 5.5], [-1.067, -5.688, 5.5], [-1.464, -3.029, 5.911], [-2.354, -8.146, 5.911], [-6.168, -4.892, 6.624], [-7.058, -10.009, 6.624], [-6.456, -2.22, 6.432], [-7.346, -7.338, 6.432], [-3.143, -1.404, 7.407], [-4.032, -6.521, 7.407], [-3.615, -3.969, 7.355], [-4.505, -9.086, 7.355], [-7.852, -3.225, 8.207], [-8.742, -8.342, 8.207], [-0.603, -0.539, 8.326], [-1.493, -5.656, 8.326], [-5.244, -2.339, 9.08], [-6.134, -7.456, 9.08], [-6.392, -4.783, 9.236], [-7.282, -9.9, 9.236], [-3.144, -4.02, 9.956], [-4.033, -9.137, 9.956], [-2.707, -1.46, 9.958], [-3.597, -6.577, 9.958], [-7.035, -0.708, 10.778], [-7.925, -5.831, 10.759], [-0.614, -3.144, 10.916], [-1.499, -8.263, 10.917], [-5.249, -4.974, 11.668], [-6.132, -10.086, 11.681], [-5.559, -2.282, 11.774], [-6.501, -7.41, 11.811], [-2.27, -1.519, 12.488], [-3.159, -6.631, 12.489], [-2.732, -4.081, 12.501], [-3.603, -9.207, 12.51], [-6.998, -3.307, 13.408], [-7.972, -8.375, 13.546], [-7.335, -0.639, 13.481], [-8.224, -5.722, 13.433], [-4.401, -2.486, 14.184], [-5.213, -7.613, 14.166], [-5.692, -4.951, 14.495], [-6.592, -9.991, 14.538], [-1.833, -1.683, 14.879], [-2.477, -6.934, 14.857], [-3.179, -9.263, 14.997], [-2.398, -4.137, 14.94], [-15.135, -3.111, 15.987], [-10.764, -2.45, 16.992], [-9.023, -5.326, 16.845], [-12.677, -4.368, 16.815], [-11.363, -6.923, 16.971], [-8.782, -8.522, 16.712], [-14.243, -6.722, 16.752], [-12.866, -9.368, 16.673], [-8.583, -0.612, 16.993], [-13.312, -0.981, 16.677], [-7.009, -0.599, 19.154], [-10.868, -0.644, 19.082], [-8.855, -2.706, 18.992], [-12.784, -2.666, 19.024], [-10.822, -4.734, 18.994], [-8.872, -6.844, 19.087], [-14.661, -4.73, 18.899], [-12.78, -6.754, 19.183], [-10.803, -8.832, 18.993], [-14.558, -8.843, 18.889], [-14.664, -2.685, 21.18], [-10.849, -2.685, 21.18], [-8.916, -4.732, 21.18], [-12.731, -4.732, 21.18], [-10.798, -6.778, 21.18], [-8.865, -8.825, 21.18], [-14.613, -6.778, 21.18], [-12.68, -8.825, 21.18], [-8.967, -0.638, 21.18], [-12.782, -0.638, 21.18], [-7.06, -0.638, 23.218], [-10.875, -0.638, 23.218], [-8.942, -2.685, 23.218], [-12.757, -2.685, 23.218], [-10.824, -4.732, 23.218], [-8.89, -6.778, 23.218], [-14.639, -4.732, 23.218], [-12.705, -6.778, 23.218], [-10.772, -8.825, 23.218], [-14.587, -8.825, 23.218]]}, "notes_on_the_results": {"warnings": ["Relaxed from where they part, the two sides would give 2.01 J/m². The work to part is less, since a side lies lower when it's relaxed as it was first made."]}, "run_times": ["search of a film's placings with PET-MAD (88 atoms): 73 s on 16 vCPUs (Intel Xeon).", "r²SCAN+rVV10 relaxation of a slab, 5 runs (40 to 88 atoms): 63 to 1,117 s each on 16 vCPUs (Intel Xeon)."]}